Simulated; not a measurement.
{"formula": "CsLaSiS4", "space_group": "P2_1/m", "property": "effective masses", "method": {"name": "r²SCAN+rVV10 without spin–orbit coupling or phonons, as the bare bands' conductivity masses, averaged over each edge's carriers at 300 K", "program": "The DFT code and BoltzTraP2 26.3.1", "known_error": "In our tests against HSE06 with spin–orbit coupling, r²SCAN's mean masses were 8% off for the electrons of 12 semiconductors and 13% off for the holes of nine, which were mostly too light."}, "notes": ["A carrier's mass is the harmonic mean over directions.", "The distance to the next band is the least at one k-point, among the states within 0.1 eV of the edge.", "Values are capped at 50 mₑ. A heavier mass is only rough, and the interpolation's noise can make it far too light.", "Coordinates of k are in the reciprocal axes of the conventional cell.", "The remaining notes are on the crystal's structure and ground state.", "The gap in r²SCAN+rVV10 is typically 20 to 30% too narrow, by our tests."], "structure": {"cell": {"a": 6.483, "b": 6.702, "c": 9.454, "beta": 109.4}, "sites": [["Cs", "2e", 0.2159, 0.25, 0.4323], ["La", "2e", 0.2681, 0.25, 0.9552], ["Si", "2e", 0.6979, 0.25, 0.8219], ["S", "2e", 0.8885, 0.25, 0.0542], ["S", "2e", 0.8917, 0.25, 0.6831], ["S", "4f", 0.4854, -0.0006, 0.7856]], "relaxed_in": "r²SCAN+rVV10", "starting_structure": "a calculated one from the Alexandria database"}, "values": {"electron_mass_mₑ": 1.6, "electron_masses_by_direction_mₑ": {"along b": 1.1, "at 9° from a": 1.6, "at 9° from the normal to the ab plane": 3.6}, "electron_density_of_states_mass_mₑ": 2.3, "effective_density_of_conduction_states_at_300_K_per_cm3": 8.8e+19, "conduction_bottom_at": "near k = (0.38, 0, −0.15)", "distance_to_the_next_conduction_band_eV": 0.26, "hole_mass_mₑ": 1.1, "hole_masses_by_direction_mₑ": {"along b": 0.37, "at 2° from a": 8.0, "at 2° from the normal to the ab plane": "over 50"}, "hole_density_of_states_mass_mₑ": 4.1, "effective_density_of_valence_states_at_300_K_per_cm3": 2e+20, "valence_top_at": "Γ", "distance_to_the_next_valence_band_eV": 0.02}, "ground_state": {"method": "r²SCAN+rVV10", "program": "dft", "energy_above_hull_meV_per_atom": 0, "magnetic_order": "none"}, "notes_on_the_results": {"notes": ["Holes, whose edge lies at Γ: 0.37 mₑ along b, 7.95 at 2° from a and 72 at 2° from the normal to the ab plane, with a harmonic mean of 1.06. Their density-of-states mass, with all bands and valleys, is 4.05 mₑ. At the edge's own wavevector, the next band lies 0.19 eV lower. Among the states within 0.1 eV of the edge, that vertical distance falls to about 0.02 eV."]}, "run_times": {"this_property": ["r²SCAN+rVV10 single point with band energies, 6 runs (14 atoms, 24 k-points): from 5 s (bands at 48 k-points) to 21 s (bands at 320 k-points) on 16 vCPUs, summing to 86 s.", "r²SCAN+rVV10 single point with band energies (14 atoms, 24 k-points, bands at 1 k-point): 6 s on 4 vCPUs (AMD EPYC).", "BoltzTraP2, band interpolation and Boltzmann transport (14 atoms, 9 bands, 733 irreducible k-points): 29 s on 4 vCPUs (AMD EPYC).", "Together these used 25 vCPU-minutes."]}}